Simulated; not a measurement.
{"formula": "Sc2Ni2Sn", "space_group": "P4/mbm", "property": "Bader charges", "method": {"name": "r²SCAN, with Bader's analysis of the density", "program": "our DFT code", "known_error": "In our tests on over 100 crystals, our DFT code's and VASP's mean charges of an element differed by 0.01 e in the median, and by about 0.3 e at most, in perchlorates, where our DFT code's match a calculation with all the electrons."}, "notes": ["A Bader charge is not an oxidation state: in a salt it's usually smaller, and in an alloy it also counts how the atoms share the space.", "Our own script averages the atoms' charges, and gives any maximum of the density on a bond between two like atoms of a non-metal or metalloid to those atoms.", "Electrons between the atoms, as in an electride, count as an atom's unless the density has a maximum there.", "The values leave out spin–orbit coupling."], "caution": "The crystal's structure or ground state is in some doubt; see the notes after the results.", "structure": {"cell": {"a": 7.08, "c": 3.356}, "sites": [["Sc", "4g", 0.1693, 0.6693, 0], ["Ni", "4h", 0.3762, 0.8762, 0.5], ["Sn", "2b", 0, 0, 0.5]], "relaxed_in": "r²SCAN", "starting_structure": "a measured one from the Crystallography Open Database"}, "values": {"mean_charges_e": {"Sc": 1.52, "Ni": -1.15, "Sn": -0.73}, "mean_basin_volumes_Å3": {"Sc": 10.9, "Ni": 18.3, "Sn": 25.7}}, "ground_state": {"method": "r²SCAN", "program": "our DFT code", "energy_above_hull_meV_per_atom": 12, "magnetic_order": "none"}, "notes_on_the_results": {"notes": ["The remaining notes are on the crystal's structure and ground state.", "Learned potentials relaxed some other structures of this formula and put them higher, and DFT didn't calculate them, so one may still be lower."]}, "run_times": {"this_property": ["Our DFT code, r²SCAN single point with Bader charges (10 atoms, 500 k-points): 25 s on 4 vCPUs (AMD EPYC)."]}}